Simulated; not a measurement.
{"formula": "C9H6O2", "space_group": "P-1", "property": "band gap under pressure", "method": {"name": "r²SCAN+rVV10, from cells of slightly less and more volume with the shape and atoms relaxed, at 0 K", "program": "dft", "known_error": "In our tests of r²SCAN on nine mostly stiff crystals without moments, the gap's dE/d ln V was on average 1.0 eV from the measured one and its dE/dP 7 meV per GPa, though a soft crystal's error per GPa can be many times that."}, "notes": ["Its molecules, chains or layers are only weakly bound to one another, so the modulus, and any slope per GPa, is rough.", "The remaining notes are on the crystal's structure and ground state.", "In a crystal of molecules, the gap in r²SCAN+rVV10 was typically 35 to 45% narrower than by G₀W₀ in our tests."], "values": {"gap_slope_with_pressure_meV_per_GPa": -141, "gap_slope_with_log_volume_eV": 1.66, "least_direct_gap_slope_with_log_volume_eV": 1.73, "hydrostatic_bulk_modulus_GPa": 11.8}, "structure": {"cell": {"a": 3.694, "b": 8.058, "c": 11.713, "alpha": 102.3, "beta": 95.64, "gamma": 100.88}, "sites": [["C", "2i", 0.1245, 0.5078, 0.281], ["C", "2i", 0.1422, 0.4534, 0.1615], ["C", "2i", 0.1918, 0.4027, 0.3567], ["C", "2i", 0.2304, 0.2924, 0.1162], ["C", "2i", 0.2634, 0.2393, 0.9948], ["C", "2i", 0.299, 0.1958, 0.8921], ["C", "2i", 0.2765, 0.2414, 0.3124], ["C", "2i", 0.2961, 0.1863, 0.1925], ["C", "2i", 0.3589, 0.1302, 0.392], ["H", "2i", 0.0571, 0.6326, 0.315], ["H", "2i", 0.0902, 0.5361, 0.1027], ["H", "2i", 0.1846, 0.4448, 0.4503], ["H", "2i", 0.3366, 0.1538, 0.8021], ["H", "2i", 0.3648, 0.0623, 0.1583], ["H", "2i", 0.3987, 0.1116, 0.5531], ["O", "2i", 0.3128, 0.188, 0.5023], ["O", "2i", 0.4672, 0.9941, 0.3581]], "relaxed_in": "r²SCAN+rVV10", "starting_structure": "a measured one from the Crystallography Open Database"}, "ground_state": {"method": "r²SCAN+rVV10", "program": "dft", "energy_above_hull_meV_per_atom": 296, "band_gap_eV": 2.85, "magnetic_order": "none"}, "notes_on_the_results": {"notes": ["With 2% less and more volume (steps of 0.02 in ln V), and the shape and atoms relaxed, the pressure changes by +0.26 and −0.22 GPa, which is a bulk modulus of 11.8 GPa. Each 1% of volume changes a by 0.47%, b by 0.42% and c by 0.05%, and the angles too.", "The r²SCAN+rVV10 gap changes by −34 meV when squeezed and by +33 meV when stretched, so dE/d ln V is 1.66 eV and dE/dP is −140.8 meV per GPa.", "The least direct gap changes by −35 meV when squeezed and by +34 meV when stretched, so its dE/d ln V is 1.73 eV and its dE/dP is −146.0 meV per GPa.", "The remaining notes are on the crystal's structure and ground state.", "Its volume ends 9% smaller than in the measured structure from which it began. The calculation leaves out thermal and zero-point expansion."]}, "run_times": {"this_property": ["r²SCAN+rVV10 relaxation in a fixed cell, 11 runs (34 atoms, 144 k-points): from 12 s (1 step) to 1.8 min (7 steps) on 16 vCPUs, summing to 6.9 min.", "r²SCAN+rVV10 single point with band energies, 3 runs (34 atoms, 32 k-points): from 6 s to 8 s (both of those: bands at 60 k-points) on 16 vCPUs (AMD EPYC), summing to 21 s.", "Together these used 1.9 vCPU-hours."]}}